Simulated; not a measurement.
{"formula": "Hf3Co2RhAl3", "space_group": "P-62m", "property": "relaxed structure and formation energy", "method": {"name": "r²SCAN", "program": "dft", "known_error": "On magnetic metals in our tests, it missed measured formation enthalpies by 0.08 eV per atom and volumes by 2% on average. Its competing phases and elements may have used any of our builds. Put on one zero, their energies agreed within 0.13 meV per atom in nine of ten, but about one magnetic run in fifty ended in another state."}, "notes": ["A learned potential took the relaxation's first steps, and DFT finished it. No distortion of lower symmetry was looked for, except any that an order of spins or orbitals brings, so the crystal may be unstable against one.", "The values with spin–orbit coupling rest on a further run, with no atom moved and the spins started along c. All the others leave it out.", "The hull is built from a list of measured and predicted phases of these elements, in the same method. Most of those were relaxed by a learned potential and then loosely by DFT, which in a few left the potential's cell as it was.", "In our tests the cohesive energies of 22 transition metals missed by 0.4 eV per atom on average, and a compound carries its elements' errors in proportion.", "The states at the Fermi level are averaged over about 0.1 eV.", "Our list of phases has no other structure of this formula, so none was compared.", "r²SCAN puts the magnetic metals Cr, Fe and Co too low in energy beside many of their compounds, so one that has been made can seem unstable, most of all where that element is among its competing phases. In our tests, the formation energies of CoSb, Co₂P, Zr₂Co, HfCo₂, FeGe, FeSi and Cr₃Si lay about 0.1 to 0.2 eV per atom above measured ones, but those of Pt's alloys with Cr or Fe (CrPt₃, FePt, FePt₃ and Fe₃Pt) lay about as far below.", "r²SCAN can give a metal moments that are too large, or that the real one lacks, and can choose the wrong order."], "values": {"formation_energy_eV_per_atom": -0.638, "energy_above_hull_meV_per_atom": 20, "cohesive_energy_eV_per_atom": 5.61, "band_gap_eV": 0.0, "states_at_fermi_level_per_eV_per_atom": 0.53, "unenhanced_sommerfeld_coefficient_mJ_per_K2_per_mol_of_atoms": 1.25, "density_g_per_cm3": 9.72, "volume_Å3_per_atom": 15.89, "magnetic_order": "antiferromagnetic", "kind_of_order_is_decided_in_this_method": true, "net_moment_μB_per_formula_unit": 0.0, "formation_energy_with_spin_orbit_eV_per_atom": -0.641, "band_gap_with_spin_orbit_eV": 0.0, "states_at_fermi_level_with_spin_orbit_per_eV_per_atom": 0.52, "dimensions_of_bonding": 3, "is_polar": false, "nearest_neighbours_Å": {"Rh–Al": 2.5, "Co–Al": 2.61, "Hf–Co": 2.71}, "neighbours": {"Hf": "4 Co at 2.71 Å, 6 Al (2 at 2.84 and 4 at 3.03 Å), 1 Rh at 2.87 Å and 2 Hf at 3.36 Å", "Co": "3 Al at 2.61 Å and 6 Hf at 2.71 Å", "Rh": "6 Al at 2.50 Å and 3 Hf at 2.87 Å", "Al": "2 Rh at 2.50 Å, 2 Co at 2.61 Å and 6 Hf (2 at 2.84 and 4 at 3.03 Å)"}, "shortest_distances_of_other_pairs_Å": {"Al–Al": 3.21, "Co–Co": 3.36, "Rh–Rh": 3.36}, "lowest_mixture_of_other_formulas": [{"formula": "Co2HfAl", "space_group": "Fm-3m", "share_of_atoms": 0.444, "formation_energy_eV_per_atom": -0.554, "structure_is_from": "the Materials Project"}, {"formula": "HfRhAl", "space_group": "Pnma", "share_of_atoms": 0.267, "formation_energy_eV_per_atom": -0.913, "structure_is_from": "our own calculations"}, {"formula": "Hf4Al3", "space_group": "P6/mmm", "share_of_atoms": 0.156, "formation_energy_eV_per_atom": -0.446, "structure_is_from": "the Materials Project"}, {"formula": "Hf2RhAl3", "space_group": "P6_3/mmc", "share_of_atoms": 0.133, "formation_energy_eV_per_atom": -0.742, "structure_is_from": "Alexandria"}], "energy_above_that_mixture_meV_per_atom": 20}, "structure": {"cell": {"a": 7.014, "c": 3.357}, "sites": [["Hf", "3f", 0.409, 0, 0], ["Co", "2d", "1/3", "2/3", 0.5], ["Rh", "1a", 0, 0, 0], ["Al", "3g", 0.7359, 0, 0.5]], "relaxed_in": "r²SCAN", "before_relaxation": {"source": "a calculated one from the Open Quantum Materials Database", "space_group": "P-62m", "cell": {"a": 6.906, "c": 3.477}, "sites": [["Hf", "3f", 0.4137, 0, 0], ["Co", "2d", "1/3", "2/3", 0.5], ["Rh", "1a", 0, 0, 0], ["Al", "3g", 0.7388, 0, 0.5]]}}, "notes_on_the_results": {"notes": ["The formation energy is relative to hcp Hf, ferromagnetic fcc Co (lower in r²SCAN than its usual form), fcc Rh and fcc Al."]}, "run_times": {"relaxation_and_ground_state": ["The learned potential PET-OMat, first guess at the structure, which DFT may not use (9 atoms): 11 s on 4 vCPUs (AMD EPYC).", "r²SCAN single point, 9 runs: from 15 s (9 atoms, 275 k-points, light settings) to 92 s (18 atoms, 150 k-points, spin-polarised, light settings) on 4 vCPUs (Intel Xeon), summing to 5.6 min.", "r²SCAN single point, 5 runs (spin-polarised): from 26 s (9 atoms, 735 k-points) to 50 s (36 atoms, 75 k-points, light settings) on 16 vCPUs (Intel Xeon), summing to 3.1 min.", "r²SCAN relaxation, 2 runs (9 atoms, 297 k-points, spin-polarised, 5 steps): 12 to 15 s each on 16 vCPUs.", "r²SCAN single point (18 atoms, 150 k-points, spin-polarised, light settings): 6.5 min on 4 vCPUs (Intel Xeon).", "r²SCAN single point, 2 runs (18 atoms, 216 k-points, spin-polarised, light settings): 3.1 to 4.2 min each on 16 vCPUs (Intel Xeon).", "r²SCAN single point with band energies (9 atoms, 735 k-points, bands at 210 k-points, spin-polarised): 21 s on 16 vCPUs (AMD EPYC).", "r²SCAN single point with density of states (9 atoms, 144 k-points, 1,152-point k-mesh for the density of states, spin-polarised): 16 s on 16 vCPUs (Intel Xeon).", "r²SCAN+SOC single point with density of states (9 atoms, 144 k-points, 1,152-point k-mesh for the density of states): 48 s on 16 vCPUs (Intel Xeon).", "Together these used 4.1 vCPU-hours."]}}